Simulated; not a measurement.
{"formula": "Mg2Cd3TeS4", "space_group": "I-4m2", "property": "point defect", "of": {"defect": "Te vacancy"}, "method": {"name": "HSE06 supercell at one k-point, with the atoms held where r²SCAN+rVV10 left them after a search in PBEsol, and corrected for its size", "program": "VASP 6.6.1, with our DFT code for the band gap and the permittivities, and pydefect 0.10.1 for the correction", "known_error": "Seven anion vacancies' levels were 0.5 eV from measured ones on average."}, "notes": ["Charges from +2 to −2 were calculated, in a supercell of 90 atoms whose images lie 12.6 Å apart. There, at one mean-value k-point, away from Γ, VASP relaxed 13 defect structures with PBEsol, and then, with r²SCAN+rVV10, the best at each charge that the defect held. A relaxation stops, often at its first step in the second functional, once it is predicted to gain under 4 meV more in the first or 8 meV in the second, and that gain is counted. One that runs out of steps may have up to 50 meV left. The size correction (after Kumagai and Oba) uses a static permittivity of 8.2 to 8.3 by axis.", "The remaining notes are on the crystal's structure and ground state.", "The gap in r²SCAN+rVV10 is typically 20 to 30% too narrow, by our tests."], "caution": "Some of these results are doubtful; see the notes after them.", "values": {"host_band_gap_eV": 1.77, "stable_charges": [2, 0, -1, -2], "transition_levels": [{"charges": "+2/0", "above_valence_band_eV": 0.61, "below_conduction_band_eV": 1.16}, {"charges": "0/-1", "above_valence_band_eV": 1.31, "below_conduction_band_eV": 0.46}, {"charges": "-1/-2", "above_valence_band_eV": 1.55, "below_conduction_band_eV": 0.22}]}, "structure": {"cell": {"a": 4.211, "c": 28.906}, "sites": [["Mg", "4e", 0, 0, 0.4066], ["Cd", "2a", 0, 0, 0], ["Cd", "4e", 0, 0, 0.1875], ["Te", "2c", 0, 0.5, 0.25], ["S", "4f", 0, 0.5, 0.0495], ["S", "4f", 0, 0.5, 0.6375]], "relaxed_in": "r²SCAN+rVV10", "starting_structure": "a calculated one, made by putting other elements into a structure from the Materials Project or the Crystallography Open Database and relaxing it with the learned potential PET-OMat"}, "ground_state": {"method": "r²SCAN+rVV10", "program": "our DFT code", "energy_above_hull_meV_per_atom": 51, "magnetic_order": "none"}, "notes_on_the_results": {"notes": ["VASP then ran HSE06 on five of the defect's structures and on the perfect cell, with the atoms held. Those are the states that were stable in r²SCAN or might become so, and the hybrid hasn't tested any other charge. The valence-band top is the perfect cell's highest level, moved by r²SCAN's step from its k-point to the true top, and the gap of 1.8 eV is HSE06's by our DFT code. These values leave out spin–orbit coupling, which narrows the ground state's gap by 0.09 eV.", "As the Fermi level rises through the gap, the defect's charge goes from +2 to 0, then −1, then −2. (+2/0) lies 0.61 eV above the valence-band top and 1.16 eV below the conduction-band bottom. It takes more than one electron at once (negative U), and there the charge +1 lies 0.24 eV higher. (0/−1) lies 1.31 eV above the valence-band top and 0.46 eV below the conduction-band bottom. (−1/−2) lies 1.55 eV above the valence-band top and 0.22 eV below the conduction-band bottom.", "Counting from the valence-band top, the study from r²SCAN+rVV10's energies, in the same gap, has (+2/0) at 0.42 eV; (0/−1) at 1.07 eV; (−1/−2) at 1.47 eV.", "At a charge of +2, its 4 nearest Cd (at first 2.77 Å away) move about 0.45 Å outwards. At a charge of 0, its 4 nearest Cd (at first 2.77 Å away) move by up to 0.1 Å outwards and 0.7 Å inwards. At a charge of −1, with one unpaired electron and 60% of the atoms' spin on four Cd, its 4 nearest Cd (at first 2.77 Å away) move about 0.65 Å inwards. At a charge of −2, its 4 nearest Cd (at first 2.77 Å away) move about 0.6 Å inwards.", "That near the conduction-band bottom, and at so high a charge, (−1/−2) may not lie in the gap at all, given the error of the correction for the cell's size."]}, "run_times": {"this_property": ["Our DFT code, r²SCAN single point, 2 runs (10 atoms): 8 s (49 k-points) and 33 s (243 k-points) on 4 vCPUs (Intel Xeon).", "Our DFT code, r²SCAN single point with band energies, 2 runs (10 atoms, 49 k-points): 5 s (bands at 8 k-points) and 15 s (bands at 34 k-points) on 4 vCPUs (AMD EPYC).", "Our DFT code, HSE06 single point with band energies (10 atoms, 81 k-points, bands at 1 k-point): 97 s on 16 vCPUs (AMD EPYC).", "Our DFT code, r²SCAN single point with band energies (10 atoms, 81 k-points, bands at 4 k-points): 11 s on 4 vCPUs (AMD EPYC).", "Our DFT code, r²SCAN DFPT Γ-point phonons, permittivity and Born charges with their ground state (10 atoms, 81 k-points, 200-point k-mesh for the density and further k-points of its own for the field's response): 67 s on 16 vCPUs (AMD EPYC).", "pydefect, finite-size charge corrections, 18 runs: 2 to 3 s each on 4 vCPUs (AMD EPYC), summing to 47 s.", "Its runs, timed or not, include those on the perfect crystal, and the semilocal search for the defect's structures."]}}